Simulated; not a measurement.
{"formula": "NaPuBr4", "space_group": "C2/m", "property": "relaxed structure and formation energy", "method": {"name": "r²SCAN+rVV10", "program": "dft", "known_error": "On compounds of Pa to Cm in our tests, with or without rVV10, it missed over 50 measured formation enthalpies by 0.07 to 0.08 eV per atom and 147 volumes by 2.2% on average."}, "notes": ["A learned potential took the relaxation's first steps, and DFT finished it. No distortion of lower symmetry was looked for, except any that an order of spins or orbitals brings, so the crystal may be unstable against one.", "The values with spin–orbit coupling rest on a further run, with no atom moved and the spins started along c. All the others leave it out. With Pa to Cm we haven't tested the coupling's effect on the formation energy against measurement, and it can differ much between functionals and between programs.", "The hull is built from a list of measured and predicted phases of these elements, in the same method. Most of those were relaxed by a learned potential and then loosely by DFT, which in a few left the potential's cell as it was.", "In our tests the cohesive energies of Th to Cm missed by up to 1 eV per atom.", "The density takes Pu's mass number as 244.", "A label such as Br1 counts that element's sites, in the structure's order.", "The formation energy is relative to bcc Na, distorted δ-Pu (not its usual form, antiferromagnetic in r²SCAN+rVV10, unlike the real metal) and solid Br₂.", "Our list of phases has no other structure of this formula, so none was compared.", "A partly filled 5f shell has several states in r²SCAN, and a calculation can end in one that is up to 0.1 eV per atom above the lowest, with another gap and another ranking of the magnetic orders.", "The moments on plutonium are the spins alone, without the orbital moment, which opposes the spin and is usually as large or larger. The real moments on plutonium, and their order, may be quite different, or they may vanish. With five 5f electrons plutonium's real moment is about 1 μB at most, and with six it is zero, so a larger spin here doesn't mean a larger real moment.", "Plutonium has no stable isotope, so this crystal is radioactive.", "Its gap is called direct or indirect in the zone of the magnetic cell, which is twice as large as the crystal's primitive cell and folds its bands. r²SCAN puts the filled 5f levels of plutonium too high and the empty ones too low, so the real gap may be much wider than r²SCAN's, as it was by 1.5 to 2 eV in our tests of three dioxides.", "With spin–orbit coupling a gap in r²SCAN+rVV10 is usually too narrow, so it needn't be nearer the real one than the gap without.", "r²SCAN+rVV10 can choose the wrong magnetic order, or give one to a crystal that really has none."], "values": {"formation_energy_eV_per_atom": -1.847, "energy_above_hull_meV_per_atom": 44, "cohesive_energy_eV_per_atom": 3.64, "band_gap_eV": 1.07, "gap_is_direct": true, "least_direct_gap_eV": 1.07, "density_g_per_cm3": 4.94, "volume_Å3_per_atom": 32.89, "magnetic_order": "antiferromagnetic", "kind_of_order_is_decided_in_this_method": true, "net_moment_μB_per_formula_unit": 0.0, "formation_energy_with_spin_orbit_eV_per_atom": -1.826, "band_gap_with_spin_orbit_eV": 0.86, "dimensions_of_bonding": 2, "is_polar": false, "nearest_neighbours_Å": {"Pu–Br": 2.82, "Na–Br": 2.95}, "neighbours": {"Na": "6 Br (4 at 2.95 and 2 at 2.99 Å) [NaBr₆ octahedron, angles 84 to 96°]", "Pu": "6 Br (2 at 2.82 and 4 at 2.92 Å) [PuBr₆ octahedron, angles 83 to 97°]", "Br1": "2 Pu at 2.92 Å and 1 Na at 2.99 Å", "Br2": "1 Pu at 2.82 Å and 2 Na at 2.95 Å"}, "lowest_mixture_of_other_formulas": [{"formula": "PuBr3", "space_group": "C2/m", "share_of_atoms": 0.667, "formation_energy_eV_per_atom": -1.936, "structure_is_from": "the Materials Project"}, {"formula": "NaBr", "space_group": "Fm-3m", "share_of_atoms": 0.333, "formation_energy_eV_per_atom": -1.8, "structure_is_from": "the Materials Project"}], "energy_above_that_mixture_meV_per_atom": 44}, "structure": {"cell": {"a": 12.597, "b": 4.356, "c": 7.326, "beta": 100.9}, "sites": [["Na", "2a", 0, 0, 0], ["Pu", "2d", 0, 0.5, 0.5], ["Br", "4i", 0.1279, 0, 0.3882], ["Br", "4i", 0.3777, 0, 0.1358]], "relaxed_in": "r²SCAN+rVV10", "before_relaxation": {"source": "a calculated one from the Alexandria database", "space_group": "C2/m", "cell": {"a": 13.819, "b": 4.336, "c": 7.628, "beta": 98.51}, "sites": [["Na", "2a", 0, 0, 0], ["Pu", "2d", 0, 0.5, 0.5], ["Br", "4i", 0.1173, 0, 0.3848], ["Br", "4i", 0.3914, 0, 0.155]]}}, "notes_on_the_results": {"notes": ["Through its 6 Br, Na shares edges with 2 Na and 4 Pu. Through its 6 Br, Pu shares edges with 4 Na and 2 Pu.", "The strongest bonds, judged by their lengths, form layers, and the shortest contact between those is Br–Br at 3.87 Å."]}, "run_times": {"relaxation_and_ground_state": ["The learned potential PET-OMat, first guess at the structure, which DFT may not use (6 atoms): 10 s on 4 vCPUs (AMD EPYC).", "r²SCAN+rVV10 single point, 10 runs (spin-polarised): from 52 s (6 atoms, 72 k-points, light settings) to 1.7 min (12 atoms, 36 k-points, light settings) on 4 vCPUs (Intel Xeon), summing to 13 min.", "r²SCAN+rVV10 single point, 6 runs (spin-polarised): from 18 s (12 atoms, 36 k-points, light settings) to 44 s (6 atoms, 240 k-points) on 16 vCPUs (Intel Xeon), summing to 3.3 min.", "r²SCAN+rVV10 relaxation, 5 runs (spin-polarised): from 25 s (6 atoms, 240 k-points, 2 steps) to 2.6 min (12 atoms, 120 k-points, 2 steps) on 16 vCPUs, summing to 6.3 min.", "r²SCAN+rVV10 single point with band energies, 3 runs (12 atoms, spin-polarised): from 45 s (120 k-points, bands at 105 k-points) to 75 s (120 k-points, bands at 24 k-points) on 16 vCPUs, summing to 3.1 min.", "r²SCAN+rVV10+SOC single point with band energies, 2 runs (12 atoms, 18 k-points): 3.2 min (bands at 13 k-points) and 15 min (with a search for the band edges over many further k-points) on 16 vCPUs (Intel Xeon).", "Together these used 9.1 vCPU-hours."]}}